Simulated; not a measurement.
{"formula": "AgNiF3", "space_group": "Cmcm", "property": "lattice thermal conductivity", "of": {"temperature_K": 300}, "method": {"name": "the phonons' Boltzmann equation with three-phonon, four-phonon and isotope scattering but none by spins, and wave-like tunnelling between branches, on forces from r²SCAN+U", "program": "The DFT code, phono3py 4.13 and FourPhonon 1.3, with our own scripts for the force constants", "known_error": "In our test of r²SCAN near 300 K on 44 crystals that are bonded in three dimensions, it lay typically 13% above single crystals' measured values and 50% above polycrystals', and one in ten was off by a factor of 2. None of those was a metal or a magnet, or held hydrogen."}, "notes": ["The crystal is taken as perfectly ordered, and any mixing of its elements on one kind of site, as in a solid solution, would usually lower the conductivity, and greatly if their masses differ widely.", "The conductivity is a mean over directions, for the perfect lattice as it is at 0 K, whether or not that survives to this temperature.", "The force constants were fitted to the forces in 128 randomly displaced supercells, with Born charges found by perturbation theory with PBEsol+U, on the crystal as relaxed in that, with a U of 6.2 eV on Ni.", "The forces are those of the antiferromagnetic state that was calculated, at 0 K. Heat that the spins carry is left out, and so is their scattering of phonons. That scattering would lower the lattice's part, above all where the spins are disordered. In our test at 300 K, MnF₂, MnO and MnTe, and NiO and Fe₂O₃ with a U, came out at 0.7 to 1.4 times their measured conductivities, but Cr₂O₃ at 3.4 times.", "The strongest bonds set the cubic forces' share, which says little of a loosely held atom.", "The carriers' medians are weighted by the heat that each mode carries, and that of the free path needn't be the product of the other two. These medians follow whichever modes still carry the heat, so more scattering can raise them.", "The carriers' speed along a direction is only its part that way, and the figures that name no direction are of the mean.", "Branches are counted from the lowest at each wavevector.", "The phonons' mesh has 1,050 wavevectors, and a listed mode's share of the heat is that of all its equivalent wavevectors together. The modes nearest Γ also stand for the longer waves that the mesh misses, so their shares, and those of the lowest frequencies, depend on the mesh. The four-phonon rates are sampled at random, so the lifetime and share of a mode that is scattered mostly that way can be far off.", "Tunnelling between branches is in the conductivity, and is left out of the shares of the heat and of the medians.", "An element's sites are numbered in the order in which the structure lists them.", "The heat capacity and the diffusivity too are the vibrations' alone.", "Wavevectors q are in the reciprocal axes of the conventional cell.", "The remaining notes are on the crystal's structure and ground state.", "In our tests on five chlorides and bromides, the gap in r²SCAN with a U was up to 1.5 eV too narrow. We have tested no fluoride, whose gap may be several eV too narrow.", "r²SCAN+U can choose the wrong magnetic order, or give one to a crystal that really has none."], "caution": "The crystal's structure or ground state is in some doubt; see the notes after the results.", "values": {"conductivity_W_per_m_K": 3.0, "conductivity_by_axis_W_per_m_K": {"a": 4.1, "b": 1.5, "c": 3.5}, "isotopically_pure_conductivity_W_per_m_K": 3.0, "conductivity_in_100_nm_grains_W_per_m_K": 2.6, "conductivity_by_axis_within_one_100_nm_grain_W_per_m_K": {"a": 3.6, "b": 1.2, "c": 3.0}, "frequency_below_which_heat_is_carried_in_100_nm_grains_cm-1": {"50%": 91, "90%": 302}, "percent_of_heat_by_the_lowest_three_branches_in_100_nm_grains": 39, "lattice_thermal_diffusivity_mm2_per_s": 0.99, "isochoric_heat_capacity_MJ_per_m3_K": 3.03, "heat_carriers": {"median_free_path_nm": 4.6, "median_speed_km_per_s": 2.0, "median_lifetime_ps": 2.3, "percent_of_heat_capacity_that_carries_half_the_heat": 3.9}, "heat_carriers_along_the_best_direction": {"median_speed_km_per_s": 1.8, "median_lifetime_ps": 1.8, "percent_of_heat_capacity_that_carries_half_the_heat": 2.8}, "heat_carriers_along_the_worst_direction": {"median_speed_km_per_s": 1.5, "median_lifetime_ps": 8.0, "percent_of_heat_capacity_that_carries_half_the_heat": 0.37}, "frequency_below_which_heat_is_carried_cm-1": {"50%": 71, "90%": 288}, "percent_of_heat_by_frequency_cm-1": {"0 to 50": 39, "50 to 100": 19, "100 to 150": 15, "150 to 200": 10, "200 to 250": 4, "250 to 300": 4, "300 to 350": 4, "350 to 400": 3, "over 400": 2}, "percent_of_heat_by_branch": {"1": 15, "2": 16, "3": 15, "4": 5, "5": 2, "6": 2, "7 to 30": 44}, "modes_that_carry_the_most_heat": [{"branch": 3, "at": "q = (1/15, 0, 0)", "equivalent_wavevectors": 2, "frequency_cm-1": 34, "speed_km_per_s": 4.2, "lifetime_ps": 30, "percent_of_heat": 2.8}, {"branch": 3, "at": "q = (0, 1/5, 0)", "equivalent_wavevectors": 2, "frequency_cm-1": 25, "speed_km_per_s": 3.9, "lifetime_ps": 33, "percent_of_heat": 2.2}, {"branch": 3, "at": "q = (0, 0, 1/7)", "equivalent_wavevectors": 2, "frequency_cm-1": 32, "speed_km_per_s": 4.9, "lifetime_ps": 19, "percent_of_heat": 2.0}, {"branch": 3, "at": "q = (1/15, 0, 1/7)", "equivalent_wavevectors": 4, "frequency_cm-1": 43, "speed_km_per_s": 4.0, "lifetime_ps": 12, "percent_of_heat": 1.6}, {"branch": 1, "at": "q = (0, 0, 1/7)", "equivalent_wavevectors": 2, "frequency_cm-1": 11, "speed_km_per_s": 1.7, "lifetime_ps": 110, "percent_of_heat": 1.4}, {"branch": 3, "at": "q = (0, 1/5, 1/7)", "equivalent_wavevectors": 4, "frequency_cm-1": 42, "speed_km_per_s": 4.6, "lifetime_ps": 8.2, "percent_of_heat": 1.3}, {"branch": 2, "at": "q = (1/15, 0, 0)", "equivalent_wavevectors": 2, "frequency_cm-1": 13, "speed_km_per_s": 1.8, "lifetime_ps": 70, "percent_of_heat": 1.2}, {"branch": 2, "at": "q = (1/15, 1/5, 1/7)", "equivalent_wavevectors": 8, "frequency_cm-1": 28, "speed_km_per_s": 2.3, "lifetime_ps": 16, "percent_of_heat": 1.2}], "heat_capacity_weighted_anharmonic_linewidth_percent_of_frequency": 3.9, "cubic_forces_at_classical_thermal_displacements_percent_of_harmonic": 23, "four_phonon_percent_of_heat_carrying_phonons_scattering": 18, "tunnelling_percent_of_conductivity": 11}, "structure": {"cell": {"a": 3.009, "b": 10.575, "c": 7.586}, "sites": [["Ag", "4c", 0, 0.2548, 0.25], ["Ni", "4a", 0, 0, 0], ["F", "4c", 0, 0.9455, 0.25], ["F", "8f", 0, 0.3755, 0.5436]], "relaxed_in": "r²SCAN+U (U = 2.4 eV on Ni)", "starting_structure": "a calculated one from the Materials Project"}, "ground_state": {"method": "r²SCAN+U", "program": "dft", "energy_above_hull_meV_per_atom": 7, "magnetic_order": "antiferromagnetic"}, "notes_on_the_results": {"notes": ["The conductivity would be 22% higher without four-phonon scattering, and 2% lower in the relaxation-time approximation.", "Our own correction for the longest sound waves, which phono3py's mesh samples poorly, gives 8% of the conductivity.", "The grains' walls are taken to scatter every phonon. The conductivity in grains includes 0.34 W/(m K) of tunnelling, which was calculated again with the walls' scattering added to the modes' widths. The values by axis within one grain include tunnelling.", "Tunnelling isn't calculated again for the mean values without four-phonon scattering and with one isotope of each element, but is held at 0.34 W/(m K).", "By the fitted force constants, the lowest optical mode at Γ is 51 cm⁻¹, moving the atoms mostly along a, with 98% of its kinetic energy on Ag; and the lowest mode of the waves that double the cell, at q = (0, 0, 1/2), is 36 cm⁻¹, moving the atoms mostly along a, with 67% of its kinetic energy on Ag, 16% on F (11% on F2) and 16% on Ni. Under 40 cm⁻¹ the fit can be off by tens of cm⁻¹, and can hide a weak instability. A mode can be low because its atoms are heavy, so these shares needn't show which atom is held most loosely.", "A separate calculation of its harmonic spectrum, by frozen waves, found no imaginary mode at its own wavevectors.", "The remaining notes are on the crystal's structure and ground state.", "The crystal lies 7 meV per atom above another structure of this formula, one from our own calculations in space group Pnma."]}, "run_times": {"this_property": ["Drawing of randomly displaced supercells: 2 s on 4 vCPUs (AMD EPYC).", "r²SCAN+U single point, 96 runs (spin-polarised): from 11 s to 32 s (both of those: 40 atoms, 2×2×2 k-mesh) on 16 vCPUs (AMD EPYC), summing to 30 min.", "r²SCAN+U single point, 36 runs (spin-polarised): from 23 s (30 atoms, 2×2×2 k-mesh) to 45 s (30 atoms, 12 k-points) on 4 vCPUs (AMD EPYC), summing to 20 min.", "PBEsol+U single point (10 atoms, 96 k-points, spin-polarised): 12 s on 4 vCPUs (AMD EPYC).", "PBEsol+U relaxation (10 atoms, 96 k-points, spin-polarised, 7 steps): 26 s on 4 vCPUs (AMD EPYC).", "PBEsol+U relaxation (10 atoms, 320 k-points, spin-polarised, 2 steps): 13 s on 16 vCPUs (AMD EPYC).", "PBEsol+U single point with band energies (10 atoms, 320 k-points, bands at 139 k-points, spin-polarised): 12 s on 16 vCPUs (AMD EPYC).", "PBEsol+U single point with band energies (10 atoms, 320 k-points, bands at 42 k-points, spin-polarised): 23 s on 4 vCPUs (AMD EPYC).", "PBEsol+U DFPT permittivity and Born charges with their ground state (10 atoms, 144 k-points, further k-points of its own for the field's response, spin-polarised): 42 s on 16 vCPUs (AMD EPYC).", "phono3py and FourPhonon, phonon Boltzmann transport with three-phonon scattering and randomly sampled four-phonon processes, after a fit of force constants to given forces (10 atoms, 1,050 three-phonon q-points): 3.8 min on 16 vCPUs (Intel Xeon).", "Together these used 11 vCPU-hours."]}}